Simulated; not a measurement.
{"formula": "Fe3C", "space_group": "Pnma", "property": "the elastic constants, and the bulk, shear and Young's moduli, in a hybrid", "method": {"name": "small strains in a hybrid, starting from the crystal as relaxed in r²SCANh", "program": "dft", "run_in": "r²SCANh", "in_general": "The crystal is strained slightly along each independent direction, in the hybrid that relaxed it and its own magnetic order. Each cell's atoms are relaxed on a coarse k-mesh, and r²SCAN's change of stress on a fine one corrects for that, except in a magnetic or correlated insulator, or where a strain nearly closes r²SCAN's gap. The moduli are Hill's means at 0 K. The DFT code relaxes the crystal and each strained cell's atoms, and gives the stresses. Our own scripts combine them and fit the constants."}, "caution": "Some of these results are doubtful; see the notes after them.", "structure": {"cell": {"a": 5.24, "b": 6.456, "c": 4.729}, "sites": [["Fe", "4c", 0.04, 0.25, 0.1721], ["Fe", "8d", 0.1782, 0.0613, 0.6556], ["C", "4c", 0.3655, 0.25, 0.9441]], "relaxed_in": "r²SCANh", "starting_structure": "a measured one from the Crystallography Open Database"}, "values": {"bulk_modulus_in_GPa": null, "shear_modulus_in_GPa": null, "Young's_modulus_in_GPa": null}, "notes_on_the_results": {"notes": ["There are no reliable elastic constants in r²SCANh. A strained cell lies 1.0 meV per atom higher than it would if its stress were linear in the strain, so the stresses give no reliable elastic constants. That can happen where a strain lets an open shell's orbitals or spins settle into another state, or where the crystal is near an instability.", "A linear fit to the stresses all the same gives, in GPa, C₁₁ = 303, C₁₂ = 121, C₁₃ = 119, C₂₂ = 391, C₂₃ = 114, C₃₃ = 314, C₄₄ = −20.7, C₅₅ = 109, C₆₆ = 76.6 (atoms relaxed under strains of about 2%, x along a and y in the plane of a and b). By those the crystal would be mechanically unstable. These numbers may be far off, and don't count as results."]}, "run_times": {"this_calculation": ["r²SCAN relaxation in a fixed cell for the elastic constants, 7 runs (16 atoms, 1,188 k-points, spin-polarised): from 5.0 min (4 steps) to 18 min (6 steps) on 16 vCPUs, summing to 80 min.", "r²SCANh relaxation in a fixed cell for the elastic constants, 7 runs (16 atoms, 24 k-points, spin-polarised): from 7.0 min (6 steps) to 15 min (9 steps) on 16 vCPUs (Intel Xeon), summing to 75 min.", "r²SCAN single point for the elastic constants, 13 runs (16 atoms, spin-polarised): from 20 s (24 k-points) to 32 s (36 k-points) on 4 vCPUs (Intel Xeon), summing to 5.5 min.", "r²SCAN single point for the elastic constants, 7 runs (16 atoms, 1,188 k-points, spin-polarised): 2.7 to 4.5 min each on 16 vCPUs, summing to 23 min.", "r²SCANh single point for the elastic constants, 6 runs (16 atoms, 36 k-points, spin-polarised): 2.7 to 4.0 min each on 16 vCPUs, summing to 21 min.", "Together these used 54 vCPU-hours."]}}